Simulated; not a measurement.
{"formula": "ScPtSb", "space_group": "F-43m", "property": "piezoelectric response", "method": {"name": "r²SCAN, from the Berry phases and stresses of strained cells, the Born charges and the vibrations at Γ, at 0 K", "program": "dft", "known_error": "In our tests of r²SCAN on three crystals like wurtzite, d₃₃ was 2 to 20% from the measured one, and a soft crystal's coefficients, or those whose electrons' and atoms' parts largely cancel, can be much further off."}, "notes": ["The coefficients are the independent ones of one domain, in Voigt's notation, with x along a and y in the plane of a and b. e is for a held strain, and d for a free crystal.", "The values leave out spin–orbit coupling.", "The remaining notes are on the crystal's structure and ground state.", "With spin–orbit coupling a gap in r²SCAN is usually too narrow, so it needn't be nearer the real one than the gap without."], "caution": "The crystal's structure or ground state is in some doubt; see the notes after the results.", "structure": {"cell": {"a": 6.352}, "sites": [["Sc", "4a", 0, 0, 0], ["Pt", "4c", 0.25, 0.25, 0.25], ["Sb", "4b", 0.5, 0.5, 0.5]], "relaxed_in": "r²SCAN", "starting_structure": "a calculated one from the Materials Project"}, "values": {"largest_longitudinal_e_C_per_m2": 0.12, "largest_longitudinal_d_pC_per_N": 0.9, "largest_shear_d_pC_per_N": 1.5, "size_of_hydrostatic_d_pC_per_N": 0.0, "largest_longitudinal_g_mV_m_per_N": 5.2, "largest_thickness_coupling_k2_percent": 0.0, "largest_shear_thickness_coupling_k2_percent": 0.1, "largest_clamped_film_e31f_C_per_m2": 0.11, "largest_harvesting_figure_GPa": 0.1, "e_C_per_m2": {"e14": 0.1}, "d_pC_per_N": {"d14": 1.5}, "elastic_constants_GPa": {"C11": 191, "C12": 91.1, "C44": 68.5}}, "ground_state": {"method": "r²SCAN", "program": "dft", "energy_above_hull_meV_per_atom": 0, "magnetic_order": "none"}, "notes_on_the_results": {"notes": ["The longitudinal e is largest in size along [111], at +0.12 C/m². Of that, +0.09 comes from the electrons with the atoms held, and +0.03 from the atoms' shifts.", "A plate's most nearly longitudinal thickness vibration has a coupling k² of under 0.1%, however the plate is cut. A shear thickness vibration's k² is up to 0.1%, with the normal along [110]. Its motion is along (x, y, z) = (0.00, 0.00, 1.00), with an e of 0.10 C/m² in size and a stiffness at zero field of 68.5 GPa. The static permittivity along that normal is 18.7.", "In a film that its substrate holds in the plane, the transverse coefficient e₃₁,f, which is the charge on its faces for a stretch in the plane, is up to 0.11 C/m² in size, with the film's normal along (x, y, z) = (0.49, 0.49, 0.72). With that normal, e₃₁,f is −0.11 C/m² for a stretch along (x, y, z) = (0.71, −0.71, 0.00), against −0.07 for one across that. Of the −0.11, −0.08 comes from the electrons with the atoms held, and −0.03 from the atoms' shifts. The harvesting figure e₃₁,f²/ε is up to 0.1 GPa, with the normal along (x, y, z) = (0.49, 0.49, 0.72), where the film's relative permittivity is 18.7.", "In size, the largest longitudinal d is 0.9 pC/N, along [111]. The largest voltage coefficient g of a plate with electrodes on its faces, which is d over the free crystal's permittivity, both along its normal, is 5.2 mV m/N, along [111]. The largest shear coefficient of any cut is 1.5 pC/N in size, with the field along [001], and the shear in the plane normal to the field. The crystal isn't polar, so an equal pressure on all sides gives no polarisation.", "The remaining notes are on the crystal's structure and ground state.", "Without spin–orbit coupling, a narrow gap in r²SCAN of a compound of Sb, Te, Hg or Tl can be too wide as well as too narrow."]}, "run_times": {"this_property": ["r²SCAN DFPT Γ-point phonons, permittivity and Born charges with their ground state (3 atoms, 7×7×7 k-mesh, 7×7×7 k-mesh for the density and further k-points of its own for the field's response): 21 s on 4 vCPUs (Intel Xeon).", "r²SCAN single point with Berry-phase polarisation, 3 runs (3 atoms, 8×8×8 k-mesh): 8 to 18 s each on 4 vCPUs (Intel Xeon), summing to 43 s.", "Together these used 4.3 vCPU-minutes."]}}